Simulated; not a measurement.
{"formula": "Sr6ZnIr2O12", "space_group": "C2/m", "property": "effective masses", "method": {"name": "r²SCAN without spin–orbit coupling or phonons, as the bare bands' conductivity masses, averaged over each edge's carriers at 300 K", "program": "The DFT code and BoltzTraP2 26.3.1", "known_error": "We have no test on magnets or on bands as narrow as its holes', whose masses depend strongly on the functional, and whose real carriers often hop as small polarons."}, "notes": ["A carrier's mass is the harmonic mean over directions.", "The distance to the next band is the least at one k-point, among the states within 0.1 eV of the edge.", "The masses are averaged over magnetic domains.", "Spin–orbit coupling on its heavy atoms can change the masses markedly.", "The moments are held in their order, which a real crystal may have lost at 300 K. Another order, even of nearly the same energy, can halve or double a heavy mass.", "Values are capped at 50 mₑ. A heavier mass is only rough, and the interpolation's noise can make it far too light.", "The calculated cell is nearly 12 copies of a smaller one. That folds the bands, so the next band can be the same one, brought from another wavevector.", "The remaining notes are on the crystal's structure and ground state.", "The magnetic orders were compared without spin–orbit coupling, which is strong on Ir, and can change which is lowest.", "r²SCAN can choose the wrong magnetic order, or give one to a crystal that really has none."], "caution": "Some of these results are doubtful; see the notes after them.", "structure": {"cell": {"a": 16.703, "b": 5.559, "c": 6.887, "beta": 113.81}, "sites": [["Sr", "4i", 0.1111, 0, 0.7076], ["Sr", "4i", 0.207, 0, 0.293], ["Sr", "4i", 0.452, 0, 0.7134], ["Zn", "2a", 0, 0, 0], ["Ir", "4i", 0.3319, 0, 0.0006], ["O", "4e", 0.25, 0.25, 0], ["O", "4i", 0.0551, 0, 0.3285], ["O", "4i", 0.2801, 0, 0.6794], ["O", "4i", 0.387, 0, 0.3202], ["O", "8j", 0.0873, 0.2597, 0.001]], "relaxed_in": "r²SCAN", "starting_structure": "a guess, made by putting other elements into another crystal's structure, and relaxing or resizing it with learned potentials"}, "values": {"electron_mass_mₑ": 2.1, "electron_masses_by_direction_mₑ": {"along b": 1.3, "along a": 1.6, "normal to the ab plane": "over 50"}, "electron_density_of_states_mass_mₑ": 3.3, "effective_density_of_conduction_states_at_300_K_per_cm3": 1.5e+20, "distance_to_the_next_conduction_band_of_its_spin_eV": 0.14, "hole_mass_mₑ": 7.5, "hole_masses_by_direction_mₑ": {"along b": 5.9, "at 13° from [10−1]": 6.6, "at 30° from the normal to the ab plane": 13}, "hole_density_of_states_mass_mₑ": 8.0, "effective_density_of_valence_states_at_300_K_per_cm3": 5.6e+20, "distance_to_the_next_valence_band_of_its_spin_eV": 0.0}, "ground_state": {"method": "r²SCAN", "program": "dft", "energy_above_hull_meV_per_atom": 4, "magnetic_order": "antiferromagnetic"}, "notes_on_the_results": {"notes": ["Electrons: 1.29 mₑ along b, 1.56 along a and 100 normal to the ab plane, with a harmonic mean of 2.10. Their density-of-states mass, with all bands and valleys, is 3.34 mₑ. At the edge's own wavevector, the next band of its spin lies 0.25 eV higher. Among the states within 0.1 eV of the edge, that vertical distance falls to about 0.14 eV.", "Two bands of one spin meet at the valence top.", "The gap of these bands, 0.12 eV, is well under HSE06's, 0.84, but HSE06 can overstate the gaps of such compounds, so either may be the nearer.", "The real crystal may be a metal, without these band edges.", "The remaining notes are on the crystal's structure and ground state.", "In its magnetic order, a distortion strains the crystal by up to 0.3% and shifts atoms by up to 0.04 Å, which is averaged out in the structure that is given.", "The ground state's band edges weren't searched for again with spin–orbit coupling, so its gap with that may be too wide.", "Without a U, the gap in r²SCAN of a compound with moments on an open d shell can be several times too narrow.", "By the formula's charges, its Ir has four 5d electrons, and in an octahedron spin–orbit coupling usually leaves such an ion with no moment (J = 0). So the real crystal may well have no moments on Ir, and no order of them. In our tests K₂OsBr₆ and Ba₂YIrO₆ kept their moments even with the coupling, though both are really non-magnetic (Warzanowski et al., doi:10.1103/PhysRevB.108.125120, 2023; and Hammerath et al., arXiv:1707.06027, 2017)."]}, "run_times": {"this_property": ["r²SCAN single point with band energies, 9 runs (84 atoms, 72 k-points, spin-polarised): from 3.9 min (bands at 31 k-points) to 11 min (bands at 136 k-points) on 16 vCPUs (AMD EPYC), summing to 79 min.", "BoltzTraP2, band interpolation and Boltzmann transport (84 atoms, 26 bands, 514 irreducible k-points): 4 s on 4 vCPUs (AMD EPYC).", "Together these used 21 vCPU-hours."]}}